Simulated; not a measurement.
{"formula": "RbBO2", "space_group": "R-3c", "property": "relaxed structure and ground state", "method": {"name": "r²SCAN", "program": "VASP 6.6.1", "in_general": "The crystal is relaxed with density functional theory in VASP, a plane-wave PAW code, using r²SCAN, a meta-GGA functional, with spin. DFT starts from a learned potential's guess (PET-MAD or PET-OMat) where that lies near the starting structure, and from the starting structure too where the guess goes far. A few collinear magnetic orders are tried wherever a moment survives, and the relaxation keeps the starting symmetry unless such an order lowers it. All this is at 0 K, for perfectly ordered crystals, without zero-point energy, spin–orbit coupling, a Hubbard U or long-range dispersion forces. VASP gives the energies, forces and stresses, and our own optimiser moves the atoms and the cell, with the stress corrected for the finite cutoff."}, "structure": {"cell": {"a": 13.179, "c": 7.727}, "sites": [["Rb", "18e", 0.4387, 0, 0.25], ["B", "18e", 0.1097, 0, 0.25], ["O", "18e", 0.2094, 0, 0.25], ["O", "18e", 0.8952, 0, 0.25]], "relaxed_in": "r²SCAN", "starting_structure": "a measured one from the Crystallography Open Database", "before_relaxation": {"space_group": "R-3c", "cell": {"a": 13.157, "c": 7.743}, "sites": [["Rb", "18e", 0.4382, 0, 0.25], ["B", "18e", 0.1092, 0, 0.25], ["O", "18e", 0.2091, 0, 0.25], ["O", "18e", 0.8954, 0, 0.25]]}}, "values": {"volume_Å3_per_atom": 16.14, "density_g_per_cm3": 3.3, "formation_energy_eV_per_atom": -2.44, "cohesive_energy_eV_per_atom": 5.57, "band_gap_eV": 4.56, "least_direct_gap_eV": 4.56, "magnetic_order": "none"}, "measured": ["Measured at an unlisted temperature: a = 13.157 Å and c = 7.743 Å (Schmid and Schnick, Acta Crystallographica C, 2004; COD 2014187). The relaxed volume is 0.1% larger. In the measured cell, the relaxed fractional coordinates put every atom within 0.01 Å of its measured place."], "notes_on_the_results": {"notes": ["Relaxed RbBO₂: space group R-3c, 24 atoms in the primitive cell, 16.14 Å³ per atom, 3.30 g/cm³", "Neighbours: Rb has 7 O (4 at 2.91, 2 at 2.99 and 1 at 3.02 Å). B has 3 O (1 at 1.31 and 2 at 1.41 Å). O1 has 1 B at 1.31 Å and 5 Rb (2 at 2.91, 2 at 2.99 and 1 at 3.02 Å). O2 has 2 B at 1.41 Å (125° apart) and 2 Rb at 2.91 Å. The shortest Rb–B distance is 3.24 Å and Rb–Rb 3.52 Å.", "Formation energy: −2.440 eV per atom, from bcc Rb (space group Im-3m), α-rhombohedral B (space group R-3m) and O₂ molecules.", "Cohesive energy: 5.57 eV per atom, from free atoms. The elements' own are Rb 0.75, B 6.16, O 2.81.", "Magnetism: no moments survive from a start with parallel spins.", "Band gap (r²SCAN): 4.56 eV, direct, at Γ."]}, "run_times": {"this_calculation": ["The learned potential PET-MAD, first guess at the structure, which DFT may not use (24 atoms): 9 s on 4 vCPUs (AMD EPYC).", "VASP, r²SCAN single point, 2 runs (24 atoms): 7.6 min (4×4×4 k-mesh) and 20 min (3×3×3 k-mesh, spin-polarised, light settings) on 4 vCPUs (Intel Xeon).", "The learned potential PET-OMat, finite-difference Hessian to precondition DFT's relaxation (24 atoms): 11 s on 4 vCPUs (Intel Xeon).", "VASP, r²SCAN relaxation (24 atoms, 3×3×3 k-mesh, 3 steps): 6.2 min on 16 vCPUs (AMD EPYC).", "VASP, r²SCAN single point with band energies (24 atoms, 3×3×3 k-mesh, bands at 47 k-points): 10 min on 16 vCPUs (AMD EPYC).", "Together these used 6.2 vCPU-hours."]}}